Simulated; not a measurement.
{"film": "amorphous In–Ga–Zn oxide (In:Ga:Zn = 2:1:2)", "defect": "an oxygen vacancy", "method": "Plane-wave PAW DFT in VASP 6.6.1, with the potentials In_d, Ga_d_GW, Zn, O and H, at 450 eV, in a periodic amorphous cell of about 72 metal atoms, made self-consistent at the one k-point (¼, ¼, ¼). Each run begins with a rough one in PBEsol, which in a charged cell gives a BRMIX warning, as it starts from neutral atoms. Every run is a single point at a structure that r²SCAN relaxed in our DFT code, in a cell that a learned potential had quenched. A defect's structure is a minimum from a search about one site. It needn't be the lowest there, nor its charge the stable one. The cell has one defect for about 100 O, and a uniform background cancels any charge. Its O are matched to the perfect film's by the least movement, which also names any vacant site, and a distance from the defect is from the nearest of that site and its H. r²SCAN and LAK are meta-GGAs, and HSE06 is a screened hybrid. A shift is a core electron's binding energy, as XPS sees it, less its element's mean in the perfect cell. An initial-state shift has no hole, and is that of the depth of r²SCAN's 1s level, for the metals too. A shift with the hole comes from the cost in total energy of taking an electron from one atom's O 1s, In 3d, Ga 2p or Zn 2p shell and out of the cell, while the valence electrons relax, without spin, and the atoms and the other core electrons are held. That cost less the 1s level's depth is set against its mean over eight O, or two atoms of that metal, drawn at random from the perfect cell, and the difference is added to the initial-state shift. A defect's cell is aligned with the perfect one on the levels of the half of the atoms that lie furthest from the defect. The atoms described are any hydroxyl's O, the nearest metal to any H on metal and, where electrons are trapped, the nearby metal or pair of metals whose spheres gain most s electrons in r²SCAN. Beside an H, those must also match the metals that hold the electrons in our DFT code. If that leaves no O or no metal, the most changed one is added, which is that within 4 Å whose 1s level the defect moves most, up or down. In, Ga and Zn count as bonded to O within 2.65, 2.35 and 2.5 Å, and to H within 2.45, 2.2 and 2.25, and H to O within 1.3.", "film's_making": "The film is modelled by 7 cubic, periodic and stoichiometric cells of 161 atoms, with no surface and no hydrogen of their own. A learned potential cooled each from a melt, at 10 K/ps from 1,900 to 700 K, at no pressure. 1 more of this film's cells was dropped for beginning to crystallise. r²SCAN relaxed the cells to zero pressure, though a cube keeps a shear stress of about 1 GPa, and aged them: it put a vacancy (neutral, and +2) or a proton at each O, or a hydride beside each metal atom, relaxed, undid that and relaxed again, and kept any form that was over 0.04 eV lower with no O–O or metal–metal bond. A wider search can still find lower ones. A sputtered or ALD film isn't made so, and its structure may differ.", "known_errors": "An initial-state shift can have the wrong sign beside a defect: in our first 450 or so defects, r²SCAN's hole added 0.4 to 1.0 eV at a hydroxyl, and took 0.3 to 1.0 eV from a metal with trapped electrons, 0.2 ± 0.1 from a hydride's metal and 0.1 ± 0.2 from an O beside a vacancy. Beside a charged defect that was alone, with no free carriers, the shifts would be roughly 0.2 eV higher for each positive charge and lower for each negative one, which can be 100% of them, and that isn't added. The few drawn atoms leave the zero of the shifts with a hole unsure by about 0.04 eV, or 8% of a shift of 0.5 eV. In five defects' cells, a cutoff of 600 eV or four k-points moved r²SCAN's shifts by at most 0.01 eV, or 2% of their mean size. Between gases, such shifts were within about 5% of those of PySCF with all electrons, though each metal had only two or three gases. No larger cell was tried, and no second code has repeated a film.", "lab_check": "Against hydroxyls' measured O 1s shifts in eight crystalline hydroxides and oxyhydroxides, r²SCAN's were 14% (0.16 eV) off on average, mostly too small, which passes our bar of 25%. LAK's and HSE06's were 12% off. In amorphous InGaZnO₄, ZnGa₂O₄ and ZnAl₂O₄, seven separations of O 1s from a metal's line, less the same in that metal's own oxide, were 92% (0.23 eV) off in r²SCAN, which misses that bar, though the sources themselves scatter by 0.1 to 0.3 eV. The shifts of metal–metal bonds in GaSe and InSe had the right sign and were 33% too small, but are too few for a test. No shift at a vacancy or a hydride was checked.", "series": "XPS shifts: oxygen vacancies in amorphous In–Ga–Zn oxide (In:Ga:Zn = 2:1:2)", "cell": {"name": "cell 6, site 117", "atoms_with_no_defect": "In28 Ga14 Zn28 O91", "side_Å": 12.82, "film's_density_g/cm³": 6.03}, "charge": "0", "metals_about_the_vacant_site_in_the_perfect_film": "In2Zn", "atoms_within_4_Å_of_the_defect_or_described_below,_by_their_numbers_in_this_cell,_xyz_in_Å": "the vacant site: 0.00 0.00 0.00; In 7: 0.36 -0.74 -1.47; In 16: -0.91 1.45 0.81; Zn 66: 1.75 0.56 0.80; O 146: -0.35 -1.77 1.98; O 111: 0.71 1.51 2.19; Zn 52: -1.43 -2.50 0.46; O 81: 1.33 1.07 -2.37; O 97: -2.33 0.27 1.86; O 124: -0.45 -2.80 -1.18; O 113: 2.49 -1.17 1.43; O 148: -0.66 2.99 -0.51; O 76: 2.23 -1.94 -1.16; O 103: -1.59 -0.88 -2.62; O 75: 2.96 1.74 -0.17; Ga 41: -1.61 -0.98 3.03; Ga 36: 1.33 -2.48 2.20; In 18: 0.32 2.91 -2.27; O 144: -3.29 -1.80 -0.06; Ga 30: -3.84 -0.30 0.94", "about_this_form": ["In r²SCAN this form's highest filled level lies 0.3 to 0.7 eV under the conduction edge. "], "atoms": [{"line": "O 1s of atom 111", "is": "the most changed O within 4 Å", "neighbours_(and_how_many_O_each_metal_has)": "Ga at 1.83 Å (4 O), Zn at 1.97 Å (3 O), In at 2.13 Å (4 O)", "from_the_defect_Å": 2.75, "in_the_perfect_film": "Ga at 1.81 Å (4 O), Zn at 2.00 Å (4 O), In at 2.11 Å (5 O)", "moved_from_there_Å": 0.06, "initial-state_shift_in_r²SCAN_eV": -0.17, "of_which_the_change_from_the_perfect_film_eV": 0.22, "shift_with_the_hole_eV": {"r²SCAN": -0.21, "LAK": -0.21, "HSE06": -0.24}}, {"line": "In 3d of atom 7", "is": "a metal with a share of the trapped electrons", "neighbours": "O at 2.23, 2.25, 2.25, 2.27 and 2.35 Å; nearest metal Zn at 2.96 Å", "from_the_defect_Å": 1.68, "in_the_perfect_film": "O at 2.04, 2.15, 2.19, 2.20, 2.23 and 2.24 Å; nearest metal Zn at 3.03 Å", "moved_from_there_Å": 0.36, "s_electrons_gained_in_r²SCAN": 0.09, "initial-state_shift_in_r²SCAN_eV": 0.14, "of_which_the_change_from_the_perfect_film_eV": 0.71, "shift_with_the_hole_eV": {"r²SCAN": -0.5, "LAK": -0.51, "HSE06": -0.6}}], "other_atoms_within_4_Å": {"columns": "the atom (and its neighbours), its distance from the defect in Å, its initial-state shift in r²SCAN, and the change in that from the perfect film, in eV", "rows": ["In 16 (4 O, was 5 O) 1.90 -0.07 0.65", "Zn 66 (3 O, was 4 O) 2.01 0.69 0.86", "O 146 (Ga2Zn) 2.68 0.52 0.22", "Zn 52 (4 O) 2.92 0.13 0.14", "O 81 (In3Zn) 2.92 0.13 -0.02", "O 97 (InGa2) 2.99 0.37 0.09", "O 124 (In3Zn) 3.07 0.05 0.01", "O 113 (Ga2Zn2) 3.10 0.54 0.07", "O 148 (In2Zn) 3.11 -0.64 0.07", "O 76 (In2GaZn) 3.18 -0.37 0.10", "O 103 (In3Zn) 3.19 -0.13 -0.04", "O 75 (GaZn2) 3.44 0.06 0.02", "Ga 41 (4 O) 3.57 0.21 0.04", "Ga 36 (4 O) 3.57 0.28 0.08", "In 18 (5 O, was 4 O) 3.70 -0.44 -0.12", "O 144 (InGaZn2) 3.75 0.30 0.00", "Ga 30 (4 O) 3.96 -0.08 0.01"]}, "initial-state_shifts_in_r²SCAN_of_the_cell's_90_O": {"mean_change_from_the_perfect_film_of_the_11_within_4_Å_eV": 0.07, "greatest_eV": {"here": 0.73, "at_the_same_sites_in_the_perfect_film": 0.73}, "number_over_+0.8_eV": {"here": 0, "at_the_same_sites_in_the_perfect_film": 0}}, "mean_seconds_for_one_hole_on_16_vCPUs,_with_the_last_two_starting_from_r²SCAN's_orbitals": {"the start in PBEsol": 216, "r²SCAN": 411, "LAK": 564, "HSE06": 2541}, "run_times": ["r²SCAN ground state, with core levels and field gradients, in VASP, 2 runs (160 to 161 atoms): 481 to 507 s each on 16 vCPUs (AMD EPYC, Intel Xeon).", "single points with a core hole in r²SCAN, then LAK, then HSE06, in VASP, 2 runs (160 atoms): 3,130 to 4,336 s each on 16 vCPUs (AMD EPYC).", "LAK ground state, with core levels and field gradients, in VASP (160 atoms): 588 s on 16 vCPUs (Intel Xeon).", "HSE06 ground state, with core levels and field gradients, in VASP (160 atoms): 2,927 s on 16 vCPUs (AMD EPYC)."]}